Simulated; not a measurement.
{"formula": "TiO2", "space_group": "P4_2/mnm", "property": "point defect", "of": {"defect": "interstitial Al"}, "method": {"name": "r²SCAN supercell at one k-point, searched from several starting structures in PBEsol, corrected for its size, and set against HSE06's band edges, with the energies of the states that are stable or nearly so from a larger supercell of 192 atoms", "program": "VASP 6.6.1, with our DFT code for the band edges and the permittivity, and pydefect 0.10.1 for the correction", "known_error": "This sort of defect wasn't checked systematically, but donors' levels deeper than 0.1 eV were 0.4 eV from measured ones on average, and anion vacancies' 0.6 eV; formation energies were 0.5 eV off for Schottky and Frenkel pairs, nearly all in halides, and a like calculation of neutral oxygen vacancies was 0.8 eV off; those tests had no larger supercell."}, "notes": ["Only its likeliest places were calculated, so a lower one may have been missed. Only the nearest neighbours are listed, so longer bonds may be left out. In such a compound of Ti, HSE06's gap may be too wide as well as too narrow, and the levels' depths err with it. The edges' error also passes into the formation energies of charged states, and of those with a shallow or localised carrier.", "The remaining notes are on the crystal's structure and ground state.", "A real form can lie above another if it is made at high pressure or temperature. DFT can also misrank two forms, as r²SCAN puts rutile above anatase, and hcp Co above bcc.", "The gap in r²SCAN is typically 20 to 30% too narrow, by our tests."], "caution": "Some of these results are doubtful; see the notes after them.", "structure": {"cell": {"a": 4.597, "c": 2.954}, "sites": [["Ti", "2a", 0, 0, 0], ["O", "4f", 0.3046, 0.3046, 0]], "relaxed_in": "r²SCAN", "starting_structure": "a measured one from the Crystallography Open Database"}, "values": {"host_band_gap_eV": 3.38, "stable_charges": [3, 2, 1], "further_charges_may_be_stable": true, "transition_levels": [{"charges": "+3/+2", "above_valence_band_eV": 3.21, "below_conduction_band_eV": 0.17, "kind": "electron localised at the defect"}, {"charges": "+2/+1", "above_valence_band_eV": null, "below_conduction_band_eV": null}], "formation_energy_with_fermi_level_at_valence_band_top_eV": {"+3": -7.94, "+2": -4.73, "+1": null}, "formation_energy_with_fermi_level_in_mid_gap_eV": -2.87, "growth_for_these_energies": {"favours_the_defect": "most", "chemical_potentials_from_elements_at_0_K_eV": {"Al": -2.69}, "in_equilibrium_with": ["solid Al₂O₃ from the Materials Project", "solid Ti₈O₁₅ from the Materials Project"]}, "unpaired_electrons": {"+3": 0, "+2": 1}, "capture_of_a_carrier": {"charge_before": 2, "captures": "hole", "zero_phonon_line_eV": 3.21, "relaxation_energy_eV": 0.69, "mean_phonon_energy_meV": 81, "huang_rhys_factor": 8.4, "classical_barrier_to_nonradiative_capture_eV": 2.32, "emission_peak_if_radiative_eV": 2.53, "emission_width_at_300_K_eV": 0.58}}, "ground_state": {"method": "r²SCAN", "program": "our DFT code", "energy_above_hull_meV_per_atom": 14, "magnetic_order": "none"}, "notes_on_the_results": {"notes": ["Charges from +3 to +1 were calculated, in a supercell of 78 atoms whose images lie 9.7 Å apart. There, at one mean-value k-point, away from Γ, VASP relaxed eight defect structures with PBEsol, and then, with r²SCAN, the best at each charge that the defect held. A relaxation stops, often at its first step in the second functional, once it is predicted to gain under 4 meV more in the first or 8 meV in the second, and that gain is counted. One that runs out of steps may have up to 50 meV left. The size correction (after Kumagai and Oba) uses a static permittivity of over 200.", "Aligned by the mean electrostatic potential, HSE06's valence-band top lies 0.62 eV below r²SCAN's, and its conduction-band bottom 0.57 eV above r²SCAN's, whose gap is 2.19 eV with the supercell's settings. Unless it is said below, a deep level stays put while those edges move, so its depth changes by that edge's shift.", "With r²SCAN, VASP also relaxed the states that are stable or nearly so in a larger supercell, of 192 atoms whose images lie 13.0 Å apart, and corrected them likewise. That changed their energies by +0.08 eV at +3 and +0.07 eV at +2 with the electron trapped. The results include those changes, while the structures, the relaxation that follows a capture and any other state's energy are the first cell's. Counting from the valence-band top, the first cell alone gave (+3/+2) at 3.22 eV; (+2/+1) not settled; (+1/0) not settled.", "At the level (+3/+2) the electron is localised on a single Ti (one with 6 O neighbours). Its energy is taken from the orbital that it fills, in the distorted cell with that orbital empty, since r²SCAN would spread it out, and moves with the conduction-band bottom from r²SCAN to HSE06. The level (+2/+1) isn't given: a further electron may well be held like the one before it, but this method can't show how deeply. It isn't known whether the defect can turn negative.", "At a charge of +3, it has 6 O at 1.77 to 1.96 Å. At a charge of +2 the defect has the localised electron. 66% of its orbital is on one Ti, with 8% on another Ti nearby. The first Ti's 6 bonds to O, of 1.91 to 2.08 Å, change by between −0.05 and +0.09 Å.", "From its element at 0 K, whatever else that would form, it costs 2.69 eV less.", "At a charge of +2 the defect can capture a hole from the valence-band top, which frees 3.21 eV. The atoms then move, by 1.2 amu^½ Å in mass-weighted distance, and give 0.69 eV to phonons, so the emission peaks at 2.53 eV. Of that relaxation, 0.28 eV is the correction for the cell's size, mostly for the ions' polarisation beyond it. The motion and its forces are only those within the cell. By the forces that set off that motion, the phonons' mean energy is 81 meV, and so the Huang–Rhys factor is 8.4. That makes the band 0.56 eV wide at half its height in the cold, and 0.58 eV at 300 K. The two states' parabolas cross 2.3 eV up, which is the classical barrier to capture without light. Any error in HSE06's gap passes into these energies. Stiff modes rule the phonons' mean energy, so the Huang–Rhys factor is a lower bound. In our tests in GaN, this method's emission peaks were 0.15 to 0.9 eV too low.", "Whether a charge more negative than +1 is stable isn't known, since that turns on an energy that this method can't give.", "These numbers aren't settled, and are only for information. With the Fermi level at the valence-band top, the formation energy came out at −1.35 eV or less at a charge of +1 and 2.03 eV or less at 0. A bound isn't a run's energy, but that of the next charge with a weakly bound carrier added.", "O₂ is taken as no richer than at 1000 K and 1 bar, and all else is at 0 K. With the Fermi level less than 2.65 eV above the valence-band top its energy is below zero, so it would form until it had pushed the Fermi level back.", "This defect has no settled list of stable charges in HSE06 or DD-RSH-CAM, so the functionals aren't compared on those, or on whether it has donor or acceptor levels. The one level that can be compared is (+3/+2): r²SCAN, HSE06 and DD-RSH-CAM put it 95%, 92% and 77% of the way up their gaps, and differ by 18% of the gap. Levels that aren't settled in r²SCAN, HSE06 or DD-RSH-CAM are left out of this comparison, and the functionals may differ more on those. These results aren't independent: each hybrid starts from r²SCAN's structures and spins and tries no other charge, and r²SCAN takes HSE06's band edges.", "The remaining notes are on the crystal's structure and ground state.", "The crystal lies 14 meV per atom above another structure of this formula, a measured one (COD 7206075) in space group I4_1/amd."]}, "run_times": {"this_property": ["Our DFT code, r²SCAN single point (6 atoms, 144 k-points): 5 s on 4 vCPUs (AMD EPYC).", "Our DFT code, HSE06 single point with band energies (6 atoms, 200 k-points, bands at 3 k-points): 17 s on 16 vCPUs (AMD EPYC).", "Our DFT code, r²SCAN single point with band energies (6 atoms, 490 k-points, bands at 4 k-points): 9 s on 4 vCPUs (Intel Xeon).", "Our DFT code, r²SCAN DFPT Γ-point phonons, permittivity and Born charges with their ground state (6 atoms, 216 k-points, further k-points of its own for the field's response): 23 s on 4 vCPUs (AMD EPYC).", "Our DFT code, r²SCAN DFPT Γ-point phonons with their ground state (6 atoms, 882 k-points): 14 s on 16 vCPUs (AMD EPYC).", "pydefect, finite-size charge corrections, 17 runs: 1 to 4 s each on 4 vCPUs (AMD EPYC), summing to 40 s.", "Its runs, timed or not, include those on the perfect crystal, and any on an element, but not those behind its hull of competing phases."]}}